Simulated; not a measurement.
{"formula": "Sc6As2P3Se", "space_group": "C2/m", "property": "relaxed structure and formation energy", "method": {"name": "r²SCAN", "program": "dft", "known_error": "On compounds other than oxides and halides in our tests, it missed measured formation enthalpies by 0.06 eV per atom and volumes by 1.6% on average. Its competing phases and elements may have used any of our builds. Put on one zero, their energies agreed within 0.13 meV per atom in nine of ten, but about one magnetic run in fifty ended in another state."}, "notes": ["A learned potential took the relaxation's first steps, and DFT finished it. No distortion of lower symmetry was looked for, except any that an order of spins or orbitals brings, so the crystal may be unstable against one.", "The hull is built from a list of measured and predicted phases of these elements, in the same method. Most of those were relaxed by a learned potential and then loosely by DFT, which in a few left the potential's cell as it was.", "In our tests the cohesive energies of 22 transition metals missed by 0.4 eV per atom on average, and a compound carries its elements' errors in proportion.", "The states at the Fermi level are averaged over about 0.1 eV.", "A label such as Sc1 counts that element's sites, in the structure's order.", "The formation energy is relative to hcp Sc (ferromagnetic in r²SCAN, unlike the real metal; the moments lower that metal by about 40 meV per Sc atom), black As (not its usual form), black P (measured enthalpies usually start from red P or else from white P, which lies higher) and trigonal Se.", "Our list of phases has no other structure of this formula, so none was compared."], "structure": {"cell": {"a": 16.627, "b": 3.809, "c": 7.638, "beta": 103.42}, "sites": [["Sc", "4i", 0.1654, 0, 0.0873], ["Sc", "4i", 0.171, 0, 0.5805], ["Sc", "4i", 0.4983, 0, 0.7626], ["As", "4i", 0.3339, 0, 0.1681], ["P", "2a", 0, 0, 0], ["P", "4i", 0.3345, 0, 0.6664], ["Se", "2c", 0, 0, 0.5]], "relaxed_in": "r²SCAN", "before_relaxation": {"source": "a calculated one from the Alexandria database", "space_group": "C2/m", "cell": {"a": 16.627, "b": 3.809, "c": 7.648, "beta": 103.41}, "sites": [["Sc", "4i", 0.165, 0, 0.0879], ["Sc", "4i", 0.1709, 0, 0.5793], ["Sc", "4i", 0.4981, 0, 0.7625], ["As", "4i", 0.3338, 0, 0.168], ["P", "2a", 0, 0, 0], ["P", "4i", 0.3344, 0, 0.6666], ["Se", "2c", 0, 0, 0.5]]}}, "values": {"formation_energy_eV_per_atom": -1.728, "energy_above_hull_meV_per_atom": 3, "cohesive_energy_eV_per_atom": 5.28, "band_gap_eV": 0.0, "states_at_fermi_level_per_eV_per_atom": 0.18, "unenhanced_sommerfeld_coefficient_mJ_per_K2_per_mol_of_atoms": 0.42, "density_g_per_cm3": 4.18, "volume_Å3_per_atom": 19.6, "magnetic_order": "none", "dimensions_of_bonding": 3, "is_polar": false, "nearest_neighbours_Å": {"Sc–P": 2.63, "Sc–As": 2.72, "Sc–Se": 2.77}, "neighbours": {"Sc1": "3 P (1 at 2.67 and 2 at 2.68 Å) and 3 As at 2.73 Å [ScP₃As₃ octahedron]", "Sc2": "3 P (1 at 2.64 and 2 at 2.67 Å), 2 As at 2.72 Å, 1 Se at 2.77 Å and 10 Sc at 3.68 to 3.89 Å [ScP₃As₂Se octahedron]", "Sc3": "3 P (2 at 2.63 and 1 at 2.65 Å), 1 As at 2.72 Å, 2 Se at 2.77 Å and 7 Sc at 3.61 to 3.81 Å [ScP₃AsSe₂ octahedron, angles 87 to 93°]", "As": "6 Sc (3 at 2.72 and 3 at 2.73 Å)", "P1 and P2": "6 Sc at 2.63 to 2.68 Å", "Se": "6 Sc at 2.77 Å"}, "lowest_mixture_of_other_formulas": [{"formula": "Sc6P5Se", "space_group": "C2/m", "share_of_atoms": 0.6, "formation_energy_eV_per_atom": -1.769, "structure_is_from": "Alexandria"}, {"formula": "Sc6As5Se", "space_group": "C2/m", "share_of_atoms": 0.4, "formation_energy_eV_per_atom": -1.673, "structure_is_from": "Alexandria"}], "energy_above_that_mixture_meV_per_atom": 3}, "notes_on_the_results": {"notes": ["Through its 3 As and 3 P, Sc1 shares edges with 12 Sc, and corners with 6 Sc (Sc–P/As–Sc 178 to 180°). Through its 2 As, 3 P and 1 Se, Sc2 shares edges with 12 Sc, and corners with 6 Sc (Sc–P/As/Se–Sc 178 to 180°). Through its 1 As, 3 P and 2 Se, Sc3 shares edges with 12 Sc, and corners with 6 Sc (Sc–P/As/Se–Sc 178 to 180°).", "No lower state came from starting with parallel spins."]}, "run_times": {"relaxation_and_ground_state": ["The learned potential PET-MAD, first guess at the structure, which DFT may not use (12 atoms): 11 s on 4 vCPUs (AMD EPYC).", "r²SCAN single point, 2 runs (12 atoms): 12 s (135 k-points, light settings) and 23 s (36 k-points, spin-polarised) on 4 vCPUs (AMD EPYC).", "r²SCAN single point, 3 runs (12 atoms): from 9 s (135 k-points, spin-polarised, light settings) to 14 s (450 k-points) on 16 vCPUs (AMD EPYC), summing to 32 s.", "r²SCAN relaxation (12 atoms, 160 k-points, 5 steps): 13 s on 16 vCPUs (AMD EPYC).", "r²SCAN single point with band energies (12 atoms, 200 k-points, bands at 282 k-points): 17 s on 16 vCPUs (AMD EPYC).", "Together these used 20 vCPU-minutes."]}}